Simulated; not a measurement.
{"title": "Au dissolved in TiC", "series": ["Au in conducting carbides, between the sites", "Au in conducting carbides, on a metal's site", "Au in conducting carbides, on a non-metal's site", "Guests in TiC, between the sites", "Guests in TiC, on the C site", "Guests in TiC, on the Ti site"], "method": "Plane-wave PAW DFT in our DFT code, in a neutral periodic cell of the ideal crystal, of fixed size, at 0 K, with no zero-point energy or spin–orbit coupling. The learned potential PET-OMat-S 1.0 proposed starting structures, and gives none of the values. r²SCAN relaxed them with quicker settings: a 2×2×2 k-mesh, a smearing of 0.2 eV, coarser grids, larger cores for a host's late metals, and plane waves that fade out around 390 eV. r²SCAN's energies are single points at those structures, on a 6×6×6 mesh (interpolated from a coarser one) with that cutoff at 450 eV and a search for lower electronic and magnetic states, and are extrapolated from a smearing of 0.1 eV to none. PBEsol, RPBE and optB86b-vdW gave single points on the coarse mesh, with spin only where r²SCAN has moments and with those structures stretched to each one's own lattice, and take r²SCAN's correction for the mesh.", "definitions": "A solution energy is that of putting one guest atom in the crystal, and is positive where that costs energy. The guest comes from face-centred cubic Au. A removed host atom goes to a reservoir at either of two limits. Each is where the host meets that pure element (hexagonal close-packed Ti; diamond) or, if that comes first, where the other element's vacancies cost nothing. Each method has its own limits, which are named as in r²SCAN. These are outer bounds, which ignore antisites, the host's other compounds and any that the guest would form. A relaxation volume is by how much the defect would swell a free crystal, from the cell's pressure. The strain energy is roughly what that swelling would take off the solution energy, and hasn't been taken off. A route's highest saddle includes the making of any vacancy, and so is its activation energy in equilibrium, along its easiest direction. Routes and sites that aren't listed aren't compared, and may be lower.", "known_errors": "These solution energies haven't been checked against measurements. Interstitials' barriers in compounds haven't been checked against measurements. In compounds, activation energies were on average 51% off the measured ones, and 9 of 10 were too high. That misses our mark for the values. In tests, a final mesh 1.6 times as dense moved 9 solution energies by 0.03 eV on average (0.9% of their size, and 0.06 eV at most). Cells of twice the size moved 15 solution energies by 0.05 eV on average (1.4% of their size, and 0.19 eV at most). VASP in our DFT code's place moved 9 solution energies by 0.01 eV on average (0.3% of their size, and 0.03 eV at most).", "host": {"name": "TiC", "structure": "rock salt", "space_group": "Fm-3m (225)", "r²SCAN lattice constants, Å": [4.328, 4.328, 4.328], "r²SCAN bulk modulus, GPa": 263, "supercell": "128 sites, at least 12.24 Å from their images", "formation energy, eV per atom": {"r²SCAN": -1.04, "PBEsol": -0.93, "RPBE": -0.88, "optB86b-vdW": -0.97}, "r²SCAN mean Bader charges, e": {"Ti": 1.79, "C": -1.79}, "r²SCAN chemical potentials, in eV from the pure elements'": {"Ti-rich (where C vacancies cost nothing)": {"Ti": -1.29, "C": -0.8}, "C-rich": {"Ti": -2.09, "C": 0.0}}}, "sites": {"on the Ti site": {"solution energy, eV": {"against pure Ti": {"r²SCAN": 7.22, "PBEsol": 6.91, "RPBE": 6.86, "optB86b-vdW": 6.99}, "Ti-rich (where C vacancies cost nothing)": {"r²SCAN": 5.93, "PBEsol": 5.72, "RPBE": 5.6, "optB86b-vdW": 5.92}, "C-rich": {"r²SCAN": 5.13, "PBEsol": 5.05, "RPBE": 5.1, "optB86b-vdW": 5.06}}, "agreement": "r²SCAN, PBEsol, RPBE and optB86b-vdW put its value against pure Ti from 6.86 to 7.22 eV, a spread of 5% of r²SCAN's value.", "in r²SCAN": {"guest's nearest atoms' distances, Å": {"C": [2.21, 2.21, 2.21, 2.21, 2.21, 2.21]}, "guest's Bader charge, e": 0.46, "guest's Bader volume, Å³": 14.2, "guest's moment, μB": 0.0, "relaxation volume, Å³": 3.2, "those distances in the perfect crystal, Å": {"C": [2.16, 2.16, 2.16, 2.16, 2.16, 2.16]}, "guest's distance from the site, Å": 0.0, "largest move of a host atom, Å": 0.05, "strain energy of the fixed cell, eV": 0.01, "atoms around the guest (x y z from it, Å)": "C -2.21 0.00 0.00; C 0.00 -2.21 0.00; C 0.00 0.00 2.21; C 0.00 2.21 0.00; C 0.00 0.00 -2.21; C 2.21 0.00 0.00; Ti 0.00 2.17 -2.17; Ti -2.17 0.00 2.17; Ti -2.17 -2.17 0.00; Ti -2.17 0.00 -2.17; Ti 2.17 -2.17 0.00; Ti 0.00 -2.17 2.17; Ti -2.17 2.17 0.00; Ti 2.17 0.00 -2.17; Ti 0.00 2.17 2.17; Ti 2.17 2.17 0.00; Ti 0.00 -2.17 -2.17; Ti 2.17 0.00 2.17"}}, "on the C site": {"solution energy, eV": {"against pure C": {"r²SCAN": 4.84, "PBEsol": 4.86, "RPBE": 4.61, "optB86b-vdW": 4.8}, "Ti-rich (where C vacancies cost nothing)": {"r²SCAN": 4.04, "PBEsol": 4.19, "RPBE": 4.11, "optB86b-vdW": 3.94}, "C-rich": {"r²SCAN": 4.84, "PBEsol": 4.86, "RPBE": 4.61, "optB86b-vdW": 4.8}}, "agreement": "r²SCAN, PBEsol, RPBE and optB86b-vdW put its value against pure C from 4.61 to 4.86 eV, a spread of 5% of r²SCAN's value.", "in r²SCAN": {"guest's nearest atoms' distances, Å": {"Ti": [2.44, 2.44, 2.44, 2.44, 2.44, 2.44], "C": [3.07, 3.07, 3.07, 3.07, 3.07, 3.07, 3.07, 3.07, 3.07, 3.07, 3.07, 3.07]}, "guest's Bader charge, e": -0.82, "guest's Bader volume, Å³": 18.2, "guest's moment, μB": 0.0, "relaxation volume, Å³": 17.5, "those distances in the perfect crystal, Å": {"Ti": [2.16, 2.16, 2.16, 2.16, 2.16, 2.16]}, "guest's distance from the site, Å": 0.0, "largest move of a host atom, Å": 0.27, "strain energy of the fixed cell, eV": 0.19, "atoms around the guest (x y z from it, Å)": "Ti -2.44 0.00 0.00; Ti 0.00 0.00 -2.44; Ti 0.00 2.44 0.00; Ti 0.00 -2.44 0.00; Ti 2.44 0.00 0.00; Ti 0.00 0.00 2.44; C -2.17 0.00 -2.17; C -2.17 -2.17 0.00; C 0.00 -2.17 -2.17; C 2.17 2.17 0.00; C 0.00 2.17 2.17; C 0.00 2.17 -2.17; C -2.17 2.17 0.00; C 2.17 0.00 2.17; C -2.17 0.00 2.17; C 2.17 0.00 -2.17; C 0.00 -2.17 2.17; C 2.17 -2.17 0.00"}}, "added, as an interstitial": {"solution energy, eV": {"r²SCAN": 7.66, "PBEsol": 7.41, "RPBE": 7.21, "optB86b-vdW": 7.55}, "agreement": "r²SCAN, PBEsol, RPBE and optB86b-vdW put it from 7.21 to 7.66 eV, a spread of 6% of r²SCAN's value.", "in r²SCAN": {"form": "The guest is on a site of C, 0.04 Å from its centre. An atom of C (2.2 Å from the guest) lies off the sites, 1.45 Å from an atom of C.", "guest's nearest atoms' distances, Å": {"C": [2.19], "Ti": [2.42, 2.42, 2.43, 2.47, 2.47, 2.53]}, "guest's Bader charge, e": -0.7, "guest's Bader volume, Å³": 17.5, "guest's moment, μB": 0.0, "relaxation volume, Å³": 24.8, "atoms around the guest (x y z from it, Å)": "C 1.04 1.04 -1.62; Ti 0.01 -2.42 -0.01; Ti -2.42 0.02 -0.01; Ti 0.03 0.03 2.43; Ti 2.46 0.07 0.05; Ti 0.07 2.46 0.05; Ti -0.20 -0.20 -2.51; C 2.06 0.16 -2.15; C 0.16 2.06 -2.15; C -2.15 -2.15 -0.01; C 2.19 -2.13 -0.01; C -2.13 2.19 -0.01; C 0.03 -2.15 2.17; C -2.15 0.03 2.17; C 2.20 0.03 2.17; C 0.03 2.20 2.17; C 0.01 -2.21 -2.19; C -2.21 0.01 -2.19; C 2.27 2.27 0.04", "strain energy of the fixed cell, eV": 0.39}}}, "compared": {"Ti-rich (where C vacancies cost nothing)": {"lowest of these sites": {"r²SCAN": "C site", "PBEsol": "C site", "RPBE": "C site", "optB86b-vdW": "C site"}, "each route's highest saddle over the guest on its lowest site, or in a pair with a vacancy where that lies lower, eV": {"as an interstitial": {"r²SCAN": 7.94, "PBEsol": 7.77, "RPBE": 7.36, "optB86b-vdW": 7.95}, "by C vacancies": {"r²SCAN": 3.2, "PBEsol": 3.03, "RPBE": 2.87, "optB86b-vdW": 3.12}}, "such a pair's depth under the lowest site, with its vacancy paid for and with no clusters, eV": {"on C sites": {"r²SCAN": 0.12, "PBEsol": 0.11, "RPBE": 0.11, "optB86b-vdW": 0.11}}, "lowest of these routes": {"r²SCAN": "by C vacancies", "PBEsol": "by C vacancies", "RPBE": "by C vacancies", "optB86b-vdW": "by C vacancies"}}, "C-rich": {"lowest of these sites": {"r²SCAN": "C site", "PBEsol": "C site", "RPBE": "C site", "optB86b-vdW": "C site"}, "each route's highest saddle over the guest on its lowest site, eV": {"as an interstitial": {"r²SCAN": 7.02, "PBEsol": 7.0, "RPBE": 6.75, "optB86b-vdW": 6.98}, "by C vacancies": {"r²SCAN": 3.88, "PBEsol": 3.59, "RPBE": 3.26, "optB86b-vdW": 3.87}}, "lowest of these routes": {"r²SCAN": "by C vacancies", "PBEsol": "by C vacancies", "RPBE": "by C vacancies", "optB86b-vdW": "by C vacancies"}}}, "run_times": ["r²SCAN relaxation of the perfect supercell, in our DFT code (128 atoms): 61 s on 16 vCPUs (AMD EPYC).", "r²SCAN single points at the full cutoff, on the fine mesh with a search for lower electronic states, and on the coarse mesh, in our DFT code, 8 runs (128 to 129 atoms): 257 to 894 s each on 32 vCPUs (AMD EPYC, AMD EPYC 9755, Intel Xeon).", "single points in PBEsol, RPBE, optB86b-vdW, in our DFT code, 4 runs (128 to 129 atoms): 108 to 2,768 s each on 8 vCPUs (AMD EPYC, Intel Xeon).", "relaxations of a reference crystal or molecule in each functional, in our DFT code, 8 runs (1 to 8 atoms): 5 to 14 s each on 8 vCPUs (AMD EPYC, Intel Xeon).", "a search for single sites' forms with the learned potential PET-OMat-S 1.0, which only proposes structures, 2 runs (128 atoms): 52 to 66 s each on 4 vCPUs (Intel Xeon).", "r²SCAN relaxations of one site, in our DFT code, 2 runs (128 atoms): 50 to 83 s each on 8 vCPUs (AMD EPYC).", "a search for forms and paths with the learned potential PET-OMat-S 1.0, which only proposes structures, 2 runs (129 atoms): 1,443 to 4,816 s each on 8 vCPUs (AMD EPYC, Intel Xeon).", "a stretch of the search for the lowest path, which is many r²SCAN relaxations and elastic bands, in our DFT code, 8 runs (129 atoms): 11 to 2,951 s each on 16 vCPUs (AMD EPYC, Intel Xeon).", "a search for forms and paths with the learned potential PET-MAD-S 1.6, which only proposes structures (129 atoms): 5,144 s on 8 vCPUs (Intel Xeon)."]}